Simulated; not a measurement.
{"formula": "NaLi2Ni(CO3)(PO4)", "space_group": "P2_1", "property": "Bader charges", "method": {"name": "r²SCAN+U (U = 2.4 eV on Ni), with Bader's analysis of the density", "program": "our DFT code", "known_error": "In our tests on over 100 crystals, our DFT code's and VASP's mean charges of an element differed by 0.01 e in the median, and by about 0.3 e at most, in perchlorates, where our DFT code's match a calculation with all the electrons."}, "notes": ["Sites are numbered by element in the order of the structure's list, and are given only where an element's atoms differ by 0.05 e or more.", "A Bader charge is not an oxidation state: in a salt it's usually smaller, and in an alloy it also counts how the atoms share the space.", "Our own script averages the atoms' charges, and gives any maximum of the density on a bond between two like atoms of a non-metal or metalloid to those atoms.", "The remaining notes are on the crystal's structure and ground state.", "In our tests on oxides of divalent Mn or Ni, the gap in r²SCAN with a U was mostly too narrow, by up to 1.8 eV.", "r²SCAN+U can choose the wrong magnetic order, or give one to a crystal that really has none."], "structure": {"cell": {"a": 4.985, "b": 6.482, "c": 8.37, "beta": 95.05}, "sites": [["Na", "2a", 0.23, 0, 0.267], ["Li", "2a", 0.237, 0.5248, 0.2764], ["Li", "2a", 0.2897, 0.2501, 0.8977], ["Ni", "2a", 0.2898, 0.7695, 0.6651], ["C", "2a", 0.1854, 0.7586, 0.9533], ["P", "2a", 0.2275, 0.2649, 0.5888], ["O", "2a", 0.0094, 0.7827, 0.8316], ["O", "2a", 0.0817, 0.7414, 0.4431], ["O", "2a", 0.1084, 0.7338, 0.0937], ["O", "2a", 0.2945, 0.4533, 0.6984], ["O", "2a", 0.3429, 0.0822, 0.6923], ["O", "2a", 0.3494, 0.28, 0.4282], ["O", "2a", 0.4353, 0.7597, 0.9257]], "relaxed_in": "r²SCAN+U (U = 2.4 eV on Ni)", "starting_structure": "a calculated one from the Materials Project"}, "values": {"mean_charges_e": {"Na": 0.89, "Li": 0.91, "Ni": 1.38, "C": 2.35, "P": 3.87, "O": -1.47}, "charges_of_unlike_sites_e": {"O1": -1.32, "O2": -1.56, "O3": -1.38, "O4": -1.57, "O5": -1.58, "O6": -1.57, "O7": -1.33}, "mean_basin_volumes_Å3": {"Na": 8.0, "Li": 3.4, "Ni": 9.2, "C": 3.4, "P": 2.8, "O": 14.9}}, "ground_state": {"method": "r²SCAN+U", "program": "our DFT code", "energy_above_hull_meV_per_atom": 34, "magnetic_order": "antiferromagnetic"}, "run_times": {"this_property": ["Our DFT code, r²SCAN+U single point with Bader charges (52 atoms, 72 k-points, spin-polarised): 4.7 min on 16 vCPUs (Intel Xeon)."]}}